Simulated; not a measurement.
{"formula": "TaIrB", "space_group": "Pmma", "property": "optical response and colour of a metal", "method": {"name": "r²SCAN", "program": "dft", "known_error": "In our tests on 21 metals, its reflectance near 633 nm missed the measured one by 4 percentage points in the median, but by 19 to 28 in copper, TiN and AuAl₂, and in an earlier test by 38 in VN."}, "notes": ["The spectrum is that of independent particles, without local fields or spin–orbit coupling. The free electrons' damping isn't calculated, but taken as 0.1 eV. The transitions between bands are smeared by 0.1 eV, and their lifetimes, which would smooth peaks and dips, are left out.", "A reflectance is a flat surface's at normal incidence, and the colour is that of its mirror reflection in daylight. They and ε are means over polarisations. The film is free-standing and has that mean ε, and the sunlight is AM1.5G. The sphere is far smaller than the wavelength, and a value for a range is a mean over photon energy.", "The lowest plasmon is taken as the first energy at which ε₁ rises through zero with an ε₂ under 2, or under 5 if that zero is sharp."], "structure": {"cell": {"a": 10.461, "b": 3.508, "c": 6.09}, "sites": [["Ta", "2e", 0.25, 0, 0.1452], ["Ta", "4i", 0.041, 0, 0.7759], ["Ir", "2f", 0.25, 0.5, 0.8051], ["Ir", "4j", 0.1233, 0.5, 0.4212], ["B", "2e", 0.25, 0, 0.568], ["B", "4j", 0.086, 0.5, 0.0486]], "relaxed_in": "r²SCAN", "starting_structure": "a calculated one from the Alexandria database"}, "values": {"unscreened_plasma_energy_of_free_electrons_eV": 3.13, "least_unscreened_plasma_energy_over_polarisations_eV": 1.76, "polarisation_of_plasmon_and_onset": "along b", "lowest_plasmon_eV": null, "interband_onset_eV": null, "reflectance_percent": {"450 nm": 49, "550 nm": 51, "633 nm": 52, "650 nm": 52}, "permittivity_at_633_nm": {"ε1": 11, "ε2": 24}, "interband_ε2": {"0.5 eV": 52, "0.75 eV": 43, "1 eV": 36, "1.25 eV": 30, "1.5 eV": 23, "2 eV": 24, "3 eV": 21, "5 eV": 13}, "colour_CIELAB": {"L*": 77, "a*": 1, "b*": 2, "C*": 2}, "sunlight_absorbed_by_an_opaque_piece_percent": 44, "daylight_through_a_10_nm_film_percent": 20, "width_of_hyperbolic_range_eV": 0.0, "absorption_of_a_small_sphere_in_water_um2_per_um3": {"400 to 700 nm": 10, "700 to 1350 nm": 4.3}, "mean_interband_ε2_from_800_to_2500_nm": 36}, "ground_state": {"method": "r²SCAN", "program": "dft", "energy_above_hull_meV_per_atom": 95, "magnetic_order": "none"}, "notes_on_the_results": {"notes": ["The free electrons' plasma energy is 3.13 eV (2.3 along a, 4.6 along b and 1.8 along c). The plasmon is given for light polarised along b, where the crystal conducts best. That polarisation's ε₁ first rises through zero at 1.82 eV, but with an ε₂ of 15 that is too damped to count as a plasmon. That polarisation has no plasmon up to 24 eV.", "For light polarised along b, the ε₂ of the transitions between bands is already over 1 at 0.3 eV, the lowest energy that is looked at, so no onset is given.", "At 633 nm, depending on the polarisation, it reflects 54% along a, 47% along b and 55% along c, a contrast of 8 points.", "The absorption of a small sphere of it in water has no strong, clear peak between 0.5 and 5 eV, but rises to 40 μm² per μm³ by 5 eV. The sphere's plasmon needs ε₁ near −3.5 and a small ε₂.", "From 0.31 eV to 1.82 eV, ε₁ is negative for one polarisation and positive for another, and that is the widest of several such stretches. But to count as hyperbolic it has to be larger in size than ε₂ in both, and no such range is 0.05 eV wide. Within that stretch it comes nearest at 0.49 eV, where ε is −7.1 + 59i along a, −75 + 97i along b and 20 + 26i along c."]}, "run_times": {"this_property": ["r²SCAN single point with independent-particle optics (18 atoms, 270 k-points, 135-point k-mesh for the optics, 233 bands, k·p interpolation between the k-points): 69 s on 16 vCPUs (Intel Xeon)."]}}